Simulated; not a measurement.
{"molecule": "AsMe2(NEtMe)", "what": "How (ethylmethylamino)dimethylarsine ionises, takes up an electron and breaks into ions, in the gas", "formula": "C5H14AsN", "ligands": {"Me": "methyl", "NEtMe": "ethylmethylamido"}, "about": "Each species is calculated as one molecule in vacuum, in its lowest form found. Molecules are chosen to fill series, and some have never been made.", "series": ["The ions of MMe2(NEtMe), in the gas", "The ions of As(NEtMe)X2, in the gas", "The ions of AsMe2X, in the gas", "Ions by the loss of Me from MMe2(NEtMe), in the gas", "Ions by the loss of X from As(NEtMe)X2, in the gas", "Ions by the loss of Me from AsMe2X, in the gas", "Ions by the loss of NEtMe from MMe2(NEtMe), in the gas", "Ions by the loss of NEtMe from As(NEtMe)X2, in the gas", "Ions by the loss of X from AsMe2X, in the gas"], "method": {"program": "PySCF 2.15.1, with density fitting. Our own code converges most of its orbitals, by direct minimisation, moves the atoms, and does some of its sums in a faster order.", "structures": "Relaxed in ωB97X-D3(BJ) and def2-TZVP (def2-SVP on C and H past 12 atoms), with core potentials beyond Kr, and with diffuse s and p functions for an anion. Differences of its forces gave the harmonic vibrations. Hirshfeld's charges and spins rest on spherical, spin-restricted Hartree–Fock atoms in their ground configurations, with fractional fillings.", "search": "A neutral's shapes, conformers and spins were searched with the learned potential OrbMol-v2, and then with DFT. Each ion was relaxed in its likely spins, first in def2-SVP, from the neutral's structure, from forms that the potential proposed and, with up to 8 atoms, from stretched and bent ones. It's the lowest form that any start reached, even if its bonds changed. Other isomers weren't searched for, and may lie lower.", "energies": "Differences of single points on those structures, with all electrons and scalar relativity (X2C), in x2c-TZVPPall with diffuse s, p and d functions (on H, x2c-TZVPall with a diffuse s). Each electronic state is the lowest found in ωB97X-D3(BJ), and the other methods start from it. Open shells are unrestricted, and so is a singlet where that was found to lower it. The main method is ωB97M-V, whose VV10 term is added after convergence, and B2GP-PLYP is a double hybrid. Each species has the spin that is lowest in ωB97M-V, unless all three other functionals put another lower. PBE0, and r²SCAN more so, tend to spread a hole or an extra electron too widely, which makes such ions too stable. An anion counts only if it holds its electron, in ωB97M-V and at its own structure, since the energy of one that doesn't depends on the basis.", "CCSD(T)": "On BHandHLYP's determinant of the same state, in x2c-QZVPPall with diffuse s to f functions (on H, x2c-TZVPPall with diffuse s and p). The empty orbitals are cut to the natural ones with fillings over about 10⁻⁴, and MP2 adds the rest. The valence is correlated, with the outer core of groups 1 to 12 and the filled d shell of groups 13 and 14. It isn't extrapolated to a complete basis.", "shared_terms": "Every method's value includes the same spin–orbit shift, from two-component X2C with Boettger's screening, in a split-valence basis, with 30% exact and 70% non-collinear Slater exchange, whose spin part is scaled where a transition metal's spin would otherwise change. In tests that scaling itself lowered a state by up to 0.14 eV (2% of an ionisation energy), and which states had it isn't recorded. The shift can also miss much of a degenerate level's lowering, which matters most in small radicals of heavy metals. Adiabatic values and thresholds are for 0 K, with the same unscaled zero-point energies. Vertical ones have none. An affinity is positive where the anion lies below the neutral.", "neutrals_whose_search_was_refined_in_PBE0-D3(BJ)_in_dft": ["AsMe2(NEtMe)", "CH3", "AsMe2", "NEtMe"]}, "checks_against_measurements": ["On 58 measured vertical ionisation energies of main-group molecules (all closed-shell, and mostly halides, hydrides and organics), ωB97M-V is off by a mean of 0.14 eV (1.3%), which passes the limit of 3% that was set beforehand, as do its trends. It had no case like this one, so this counts as unchecked.", "On 34 measured adiabatic ionisation energies of main-group molecules (mostly small hydrides, halides and alkyls, and none of Ga, In, Sn or Zn), ωB97M-V is off by a mean of 0.16 eV (1.6%), which passes the limit of 3% that was set beforehand, as do its trends. It had no case like this one, so this counts as unchecked.", "On 16 measured thresholds of dissociative ionisation (of halomethanes, three hydrides and three carbonyls), ωB97M-V is off by a mean of 0.25 eV (2.1%), which passes the limit of 3% that was set beforehand, as do its trends. It had no case like this one, so this counts as unchecked.", "Vertical affinities and the other thresholds have no check of their own."], "check_of_the_search": "120 of these molecules, of up to 25 atoms, were drawn at random and calculated again from other starts, with twice the search. Of 63 main-group ones, 59 kept their ionisation energies and adiabatic affinity within 0.05 eV (about 0.5% of an ionisation energy), and in 1 a value changed by over 0.2 eV or only one search found the ion. Of 57 with a transition metal, 54 kept their ionisation energies and adiabatic affinity within 0.05 eV (about 0.5% of an ionisation energy), and in none a value changed by over 0.2 eV or only one search found the ion.", "check_in_a_second_code": "Psi4 1.11 repeated ωB97M-V's single points for 56 small molecules drawn at random, from its own first guess and with no search for the electronic state. Of 99 adiabatic ionisation energies and affinities, 88 agree within 0.02 eV (about 0.2% of an ionisation energy, or 1% of an affinity), and 9 differ by over 0.1 eV. In 8 of those Psi4's total energies are the higher, as they would be if it stopped in a higher state. The median difference is 0.3 meV. ", "ionisation": {"vertical_ionisation_energy": {"eV": {"ωB97M-V": 7.9, "PBE0-D3(BJ)": 7.72, "r²SCAN-D4": 7.62, "B2GP-PLYP-D3(BJ)": 7.89, "CCSD(T)": 7.99}, "agreement": "They agree on its sign, and span 0.37 eV (5% of ωB97M-V's).", "of_which_eV": {"spin–orbit": 0.0}}, "adiabatic_ionisation_energy": {"eV": {"ωB97M-V": 7.25, "PBE0-D3(BJ)": 7.05, "r²SCAN-D4": 6.96, "B2GP-PLYP-D3(BJ)": 7.19, "CCSD(T)": 7.31}, "agreement": "They agree on its sign, and span 0.35 eV (5% of ωB97M-V's).", "of_which_eV": {"zero-point": 0.01, "spin–orbit": 0.0}}, "the_ion's_relaxation_from_the_neutral's_structure_in_ωB97M-V_eV": -0.66, "the_orbital_that_is_emptied_in_ωB97M-V": {"percent_on": {"N 2p": 68, "C 2p": 14, "H 1s": 11}, "rms_radius_Å": 1.7, "without_that_electron_it_is_a": "doublet"}}, "attachment": {"notes": ["At the neutral's structure, AsMe2(NEtMe)⁻ isn't bound in these calculations, so no vertical affinity is given.", "No form of AsMe2(NEtMe)⁻ was found that holds its electron and lies less than 1 eV above AsMe2(NEtMe), in ωB97X-D3(BJ) and without zero-point energy."]}, "breaking": {"a_threshold_is": "The least energy that an electron has to bring, for two parts at rest in their lowest forms. An ion can appear later than that, since no barrier or rate of breaking is calculated, and attachment happens only at the molecule's resonances, which aren't calculated either. A negative threshold means that the step gives out energy. To break a bond into neutrals or an ion pair, an electron usually has to excite the molecule first, which can take several eV more than the energy given. Only the breaks that are listed were calculated, and another, such as one within a ligand or the loss of H2 or HX, may need less.", "breaks": [{"parts": [{"species": "AsMe(NEtMe)", "name": "(ethylmethylamido)(methyl)arsenic", "spins": {"AsMe(NEtMe)": "doublet", "AsMe(NEtMe)⁺": "singlet", "AsMe(NEtMe)⁻": "singlet"}, "in_ωB97M-V_eV": {"adiabatic ionisation energy": 6.28, "adiabatic electron affinity": 0.7}}, {"species": "CH3", "name": "methyl radical", "spins": {"CH3": "doublet", "CH3⁺": "singlet", "CH3⁻": "singlet"}, "in_ωB97M-V_eV": {"adiabatic ionisation energy": 9.74, "adiabatic electron affinity": 0.05}}], "thresholds": [{"bond dissociation energy at 0 K": "AsMe2(NEtMe) → AsMe(NEtMe) + CH3", "eV": {"ωB97M-V": 2.61, "PBE0-D3(BJ)": 2.53, "r²SCAN-D4": 2.34, "B2GP-PLYP-D3(BJ)": 2.52, "CCSD(T)": 2.61}, "agreement": "They agree on its sign, and span 0.27 eV (10% of ωB97M-V's).", "of_which_eV": {"zero-point": -0.21, "spin–orbit": 0.0}}, {"dissociative ionisation": "e⁻ + AsMe2(NEtMe) → AsMe(NEtMe)⁺ + CH3 + 2 e⁻", "eV": {"ωB97M-V": 8.89, "PBE0-D3(BJ)": 8.84, "r²SCAN-D4": 8.64, "B2GP-PLYP-D3(BJ)": 8.71, "CCSD(T)": 8.82}, "agreement": "They agree on its sign, and span 0.25 eV (3% of ωB97M-V's).", "of_which_eV": {"zero-point": -0.17, "spin–orbit": 0.0}, "dissociation_energy_of_AsMe2(NEtMe)⁺_into_these_in_ωB97M-V_eV": 1.63}, {"dissociative ionisation": "e⁻ + AsMe2(NEtMe) → AsMe(NEtMe) + CH3⁺ + 2 e⁻", "eV": {"ωB97M-V": 12.35, "PBE0-D3(BJ)": 12.52, "r²SCAN-D4": 12.49, "B2GP-PLYP-D3(BJ)": 12.3, "CCSD(T)": 12.42}, "agreement": "They agree on its sign, and span 0.22 eV (2% of ωB97M-V's).", "of_which_eV": {"zero-point": -0.17, "spin–orbit": 0.0}, "dissociation_energy_of_AsMe2(NEtMe)⁺_into_these_in_ωB97M-V_eV": 5.09}, {"dissociative attachment": "e⁻ + AsMe2(NEtMe) → AsMe(NEtMe)⁻ + CH3", "eV": {"ωB97M-V": 1.91, "PBE0-D3(BJ)": 1.91, "r²SCAN-D4": 1.71, "B2GP-PLYP-D3(BJ)": 1.88, "CCSD(T)": 1.84}, "agreement": "They agree on its sign, and span 0.20 eV (10% of ωB97M-V's).", "of_which_eV": {"zero-point": -0.28, "spin–orbit": 0.0}}, {"dissociative attachment": "e⁻ + AsMe2(NEtMe) → AsMe(NEtMe) + CH3⁻", "eV": {"ωB97M-V": 2.56, "PBE0-D3(BJ)": 2.6, "r²SCAN-D4": 2.47, "B2GP-PLYP-D3(BJ)": 2.57, "CCSD(T)": 2.56}, "agreement": "They agree on its sign, and span 0.13 eV (5% of ωB97M-V's).", "of_which_eV": {"zero-point": -0.24, "spin–orbit": 0.0}}, {"ion pair": "e⁻ + AsMe2(NEtMe) → AsMe(NEtMe)⁺ + CH3⁻ + e⁻", "eV": {"ωB97M-V": 8.83, "PBE0-D3(BJ)": 8.91, "r²SCAN-D4": 8.77, "B2GP-PLYP-D3(BJ)": 8.76, "CCSD(T)": 8.77}, "agreement": "They agree on its sign, and span 0.15 eV (2% of ωB97M-V's).", "of_which_eV": {"zero-point": -0.2, "spin–orbit": 0.0}}]}, {"parts": [{"species": "AsMe2", "name": "dimethylarsenic", "spins": {"AsMe2": "doublet", "AsMe2⁺": "singlet", "AsMe2⁻": "singlet"}, "in_ωB97M-V_eV": {"adiabatic ionisation energy": 7.77, "adiabatic electron affinity": 0.64}}, {"species": "NEtMe", "name": "ethylmethylaminyl radical", "spins": {"NEtMe": "doublet", "NEtMe⁺": "singlet", "NEtMe⁻": "singlet"}, "in_ωB97M-V_eV": {"adiabatic ionisation energy, to NEtMe⁺ (rearranged)": 5.19, "adiabatic electron affinity": 0.57}, "notes": ["NEtMe⁺ has 1 stretched or broken C–H bond (1.97 Å) and 1 new N–H contact at a bonding distance (1.02 Å).", "In the search's def2-SVP, the lowest form with the neutral's bonds is a triplet 3.6 eV higher, which may not be a minimum."]}], "thresholds": [{"bond dissociation energy at 0 K": "AsMe2(NEtMe) → AsMe2 + NEtMe", "eV": {"ωB97M-V": 2.38, "PBE0-D3(BJ)": 2.27, "r²SCAN-D4": 2.12, "B2GP-PLYP-D3(BJ)": 2.4, "CCSD(T)": 2.48}, "agreement": "They agree on its sign, and span 0.36 eV (15% of ωB97M-V's).", "of_which_eV": {"zero-point": -0.17, "spin–orbit": 0.0}}, {"dissociative ionisation": "e⁻ + AsMe2(NEtMe) → AsMe2⁺ + NEtMe + 2 e⁻", "eV": {"ωB97M-V": 10.14, "PBE0-D3(BJ)": 10.13, "r²SCAN-D4": 10.08, "B2GP-PLYP-D3(BJ)": 10.23, "CCSD(T)": 10.34}, "agreement": "They agree on its sign, and span 0.26 eV (3% of ωB97M-V's).", "of_which_eV": {"zero-point": -0.2, "spin–orbit": -0.01}, "dissociation_energy_of_AsMe2(NEtMe)⁺_into_these_in_ωB97M-V_eV": 2.89}, {"dissociative ionisation": "e⁻ + AsMe2(NEtMe) → AsMe2 + NEtMe⁺ (rearranged) + 2 e⁻", "eV": {"ωB97M-V": 7.57, "PBE0-D3(BJ)": 7.55, "r²SCAN-D4": 7.49, "B2GP-PLYP-D3(BJ)": 7.58, "CCSD(T)": 7.7}, "agreement": "They agree on its sign, and span 0.21 eV (3% of ωB97M-V's).", "of_which_eV": {"zero-point": -0.04, "spin–orbit": 0.0}, "dissociation_energy_of_AsMe2(NEtMe)⁺_into_these_in_ωB97M-V_eV": 0.32}, {"dissociative attachment": "e⁻ + AsMe2(NEtMe) → AsMe2⁻ + NEtMe", "eV": {"ωB97M-V": 1.74, "PBE0-D3(BJ)": 1.7, "r²SCAN-D4": 1.55, "B2GP-PLYP-D3(BJ)": 1.8, "CCSD(T)": 1.77}, "agreement": "They agree on its sign, and span 0.25 eV (14% of ωB97M-V's).", "of_which_eV": {"zero-point": -0.2, "spin–orbit": 0.0}}, {"dissociative attachment": "e⁻ + AsMe2(NEtMe) → AsMe2 + NEtMe⁻", "eV": {"ωB97M-V": 1.81, "PBE0-D3(BJ)": 1.78, "r²SCAN-D4": 1.62, "B2GP-PLYP-D3(BJ)": 1.83, "CCSD(T)": 1.85}, "agreement": "They agree on its sign, and span 0.23 eV (13% of ωB97M-V's).", "of_which_eV": {"zero-point": -0.25, "spin–orbit": 0.0}}, {"ion pair": "e⁻ + AsMe2(NEtMe) → AsMe2⁻ + NEtMe⁺ (rearranged) + e⁻", "eV": {"ωB97M-V": 6.93, "PBE0-D3(BJ)": 6.98, "r²SCAN-D4": 6.92, "B2GP-PLYP-D3(BJ)": 6.98, "CCSD(T)": 6.99}, "agreement": "They agree on its sign, and span 0.07 eV (1% of ωB97M-V's).", "of_which_eV": {"zero-point": -0.07, "spin–orbit": 0.0}}]}], "notes": ["In ωB97M-V the lowest dissociative ionisation here is e⁻ + AsMe2(NEtMe) → AsMe2 + NEtMe⁺ (rearranged) + 2 e⁻, at 7.57 eV. It's the lowest in the other methods too.", "Of the thresholds given, the lowest whose ion keeps its own bonds is e⁻ + AsMe2(NEtMe) → AsMe(NEtMe)⁺ + CH3 + 2 e⁻, at 8.89 eV.", "In ωB97M-V the lowest dissociative attachment here is e⁻ + AsMe2(NEtMe) → AsMe2⁻ + NEtMe, at 1.74 eV. It's the lowest in the other methods too."]}, "structures": [{"species": "AsMe2(NEtMe)", "spin": "singlet", "in_ωB97X-D3(BJ)": {"parts": [{"part": "As", "count": 1, "Hirshfeld_charge_e": 0.22}, {"part": "Me", "count": 1, "distances_Å": {"As–C": 1.952}, "Hirshfeld_charge_e": -0.05}, {"part": "Me", "count": 1, "distances_Å": {"As–C": 1.962}, "Hirshfeld_charge_e": -0.06}, {"part": "NEtMe", "count": 1, "distances_Å": {"As–N": 1.847}, "Hirshfeld_charge_e": -0.11}], "angles_degrees": {"C–As–C": [96], "C–As–N": [99, 102]}, "zero_point_energy_eV": 5.064, "atoms_Å": "As 0.000 0.000 0.000; C 1.913 -0.318 0.217; H 2.267 -1.164 -0.390; H 2.126 -0.516 1.277; H 2.456 0.589 -0.091; C -0.003 -0.016 -1.962; H 0.481 0.907 -2.317; H -1.038 -0.030 -2.334; H 0.541 -0.880 -2.370; C -3.080 -1.538 -0.122; C -1.979 -1.732 0.923; N -0.613 -1.693 0.413; C -0.253 -2.817 -0.429; H -2.992 -0.549 -0.603; H -4.077 -1.596 0.344; H -3.035 -2.305 -0.911; H -2.123 -2.700 1.437; H -2.072 -0.952 1.697; H -0.791 -2.853 -1.396; H -0.462 -3.762 0.104; H 0.825 -2.800 -0.649"}}, {"species": "AsMe2(NEtMe)⁺", "spin": "doublet", "⟨S²⟩_in_ωB97M-V": 0.76, "starts_relaxed": {"by the learned potential": 26, "by DFT": 3}, "in_ωB97X-D3(BJ)": {"parts": [{"part": "As", "count": 1, "Hirshfeld_charge_e": 0.42, "Hirshfeld_spin": 0.31}, {"part": "Me", "count": 2, "distances_Å": {"As–C": 1.929}, "Hirshfeld_charge_e": 0.1, "Hirshfeld_spin": 0.06}, {"part": "NEtMe", "count": 1, "distances_Å": {"As–N": 1.818}, "Hirshfeld_charge_e": 0.38, "Hirshfeld_spin": 0.56}], "angles_degrees": {"C–As–C": [104], "C–As–N": [103]}, "zero_point_energy_eV": 5.074, "atoms_Å": "As 0.000 0.000 0.000; C 0.823 0.699 1.598; H 1.595 0.007 1.964; H 0.067 0.886 2.371; H 1.288 1.657 1.324; C 1.480 -0.282 -1.212; H 1.928 0.706 -1.391; H 1.131 -0.686 -2.170; H 2.222 -0.949 -0.751; C -2.488 -1.369 1.922; C -1.072 -1.934 1.801; N -0.472 -1.688 0.485; C -0.744 -2.687 -0.540; H -2.487 -0.271 1.833; H -2.907 -1.632 2.904; H -3.152 -1.779 1.147; H -1.076 -3.025 1.946; H -0.412 -1.504 2.568; H -1.825 -2.889 -0.605; H -0.230 -3.622 -0.265; H -0.381 -2.356 -1.520"}}], "run_times": ["ωB97X-D3(BJ) relaxations of a neutral species, with its vibrations, and its single points in four functionals and with spin–orbit coupling, and its ions at that structure, its Hartree–Fock orbitals and its dipole in small fields, in PySCF, 2 runs (17 to 21 atoms): 743 to 910 s each on 8 vCPUs (AMD EPYC, Intel Xeon).", "CCSD(T) in a quadruple-zeta basis, in PySCF, 9 runs (17 to 21 atoms): 336 to 3,970 s each on 16 vCPUs (AMD EPYC, Intel Xeon).", "search over the ions' shapes, conformers and spins, with the learned potential OrbMol-v2, 5 runs (4 to 21 atoms): 24 to 121 s each on 4 vCPUs (AMD EPYC).", "ωB97X-D3(BJ) relaxations of a cation, with its vibrations, and its single points in four functionals and with spin–orbit coupling, in PySCF, 2 runs (17 to 21 atoms): 499 to 3,073 s each on 8 vCPUs (Intel Xeon).", "ωB97X-D3(BJ) relaxations of an anion, in PySCF (21 atoms): 808 s on 8 vCPUs (Intel Xeon).", "search over shapes, conformers and spins, with the learned potential OrbMol-v2 (17 atoms): 50 s on 4 vCPUs (AMD EPYC).", "ωB97X-D3(BJ) relaxations of an anion, with its vibrations, and its single points in four functionals and with spin–orbit coupling, in PySCF (17 atoms): 746 s on 8 vCPUs (AMD EPYC).", "ωB97X-D3(BJ) relaxations of a neutral species, with its vibrations, and its single points in four functionals and with spin–orbit coupling, and its ions at that structure, its Hartree–Fock orbitals and its dipole in small fields, in PySCF, 3 runs (4 to 12 atoms): 35 to 809 s each on 4 vCPUs (AMD EPYC).", "CCSD(T) in a quadruple-zeta basis, in PySCF, 6 runs (4 to 9 atoms): 9 to 266 s each on 4 vCPUs (AMD EPYC, Intel Xeon).", "ωB97X-D3(BJ) relaxations of a cation, with its vibrations, and its single points in four functionals and with spin–orbit coupling, in PySCF, 3 runs (4 to 12 atoms): 17 to 528 s each on 4 vCPUs (AMD EPYC).", "ωB97X-D3(BJ) relaxations of an anion, with its vibrations, and its single points in four functionals and with spin–orbit coupling, in PySCF, 3 runs (4 to 12 atoms): 29 to 595 s each on 4 vCPUs (AMD EPYC).", "CCSD(T) in a quadruple-zeta basis, in PySCF, 3 runs (12 atoms): 51 to 526 s each on 8 vCPUs (AMD EPYC)."]}